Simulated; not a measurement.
{"material": "amorphous TaYO₄ on Si", "family": "amorphous insulators on silicon, germanium and other cubic channels", "design": {"channel": "Si", "host": "Y", "guest": "Ta", "share": 0.5, "nitrogen": 0}, "what": "one periodic stack of amorphous TaYO₄ and Si(001), with two interfaces", "formula": "Ta18Y18O88Si88", "method": "A stack is periodic, with two abrupt interfaces on Si(001), and has no native oxide, interlayer, hydrogen or fixed charge. The insulator has just enough extra anions to take the electrons of the faces' cut bonds. The insulator was melted and quenched between the faces by the learned potential PET-MAD, with every mass set to 25 u, under restraints that keep the channel whole, its back bonds free of anions, the anions apart and the film unpolarised. Then r²SCAN relaxed it for up to about eight steps at one k-point, with the channel's inner planes held, and lined up the two sides by the potentials at their atoms. The insulator's edges are medians over 6 cells of the glass alone, which PET-MAD quenched and r²SCAN relaxed. They are from PBE0 with 1/ε∞ of exact exchange, in one snapshot of PET-MAD's zero-point and 300 K vibrations. The channel's edges are HSE06's at r²SCAN's lattice, with the valence edge raised as spin–orbit coupling raises r²SCAN's. The code is our DFT code, but for the channel's lattice and spin–orbit shift and the glass's ε∞, which are VASP's.", "check_against_measurements": {"summary": "This method failed its check, against internal photoemission from one group on 12 channels and photoemission from seven groups on silicon. Between channels, a change in the insulator's conduction edge over the channel's valence edge was 0.68 eV off (root mean square), where 0.5 was allowed and predicting no change gives 0.70. A change of insulator was 0.69 eV off for electrons, against 0.64, and 0.87 for holes, against 0.92. Without silica, both were about twice as far off as predicting no change. Against internal photoemission, the conduction edges of insulators other than silica lay 0.5 eV too low on silicon, on average, and 0.5 eV too high on germanium. Barriers for holes were 0.7 eV too high on average, and Al₂O₃'s and HfO₂'s on silicon 0.9 to 2.3 eV too high. Nine of the alloy channels weren't compared, SiGe among them. The channel's gap, which the barrier for electrons subtracts, is unchecked, as are the density, the permittivity and the bonds.", "properties": {}}, "caveats": ["The potential feels no long-range field, and it sets where the ions near the interface end up, and so the interface's dipole. Melting eight pairs again in r²SCAN moved their mean barriers by up to 0.7 eV, and the standard errors leave that out.", "A stack has a gap if r²SCAN gives it over 0.3 eV at its one k-point. The others are averaged in, and the mean is unsound if they are the majority.", "By our own rule, a cell is partly crystallised if its cations' strongest Bragg peak is over half a perfect crystal's. Glassy ones have 0.15 to 0.4 of it, and some lie between.", "The hybrid's gaps of these glasses can miss those of real films by about 2 eV either way. Silica's is 9.9 eV against a measured 8.9 (Afanas'ev and Stesmans, 2000)."], "against_photoemission": "This very pair wasn't compared. In the check's Ta₂O₅ on Si, the barrier for holes is 0.53 eV above one group's measured value. In the check's Y₂O₃ on Si, the insulator's conduction edge over the channel's valence edge is 0.13 eV below the median of 2 series of measurements (whose values span 0.4 eV), and the barrier for holes is 0.14 eV below the median of 2 series of measurements (whose values span 0.8 eV). This design may miss by another amount.", "this_stack": {"electron_barrier_ev": 1.04, "hole_barrier_ev": 3.772, "r2scan_gap_at_one_k_point_ev": 1.086}, "mean_of_all_stacks": {"electron_barrier_ev": 1.166, "hole_barrier_ev": 3.645, "percent_with_a_gap": 100.0}, "partly_crystallised": false, "strongest_bragg_peak_of_the_cations": 0.341, "mean_atom_of_the_channel_faces": {"bonds_to_insulator_anions": 2.0, "bonds_to_insulator_cations": 0.0, "bonds_along_the_face": 0.0, "share_with_under_four_bonds": 0.0}, "largest_force_left_ev_angstrom": 0.098, "quench_ps": 13.8, "structure_from_learned_potential": {"lattice_angstrom": [[10.88, 0.0, 0.0], [0.0, 10.88, 0.0], [0.0, 0.0, 30.697]], "sites_fractional": [["Si", 0.9733, 0.9727, 0.4446], ["Si", 0.2683, 0.2632, 0.4403], ["Si", 0.0152, 0.5179, 0.4402], ["Si", 0.2286, 0.72, 0.4486], ["Si", 0.5134, 0.0154, 0.4417], ["Si", 0.7324, 0.2127, 0.4479], ["Si", 0.4777, 0.4638, 0.4432], ["Si", 0.7631, 0.7713, 0.4367], ["Si", 0.1243, 0.3735, 0.3983], ["Si", 0.3765, 0.124, 0.3969], ["Si", 0.126, 0.8684, 0.403], ["Si", 0.3742, 0.6197, 0.4022], ["Si", 0.6305, 0.3644, 0.402], ["Si", 0.8737, 0.1187, 0.3998], ["Si", 0.6212, 0.8793, 0.3954], ["Si", 0.8763, 0.6268, 0.3963], ["Si", 0.9981, 0.2472, 0.3555], ["Si", 0.2465, 0.9968, 0.3561], ["Si", 0.0027, 0.7524, 0.354], ["Si", 0.2504, 0.4998, 0.3547], ["Si", 0.5025, 0.2502, 0.3542], ["Si", 0.7501, 0.0008, 0.353], ["Si", 0.4964, 0.7457, 0.3555], ["Si", 0.7473, 0.497, 0.3558], ["Si", 0.125, 0.125, 0.3101], ["Si", 0.375, 0.375, 0.3101], ["Si", 0.125, 0.625, 0.3101], ["Si", 0.375, 0.875, 0.3101], ["Si", 0.625, 0.125, 0.3101], ["Si", 0.875, 0.375, 0.3101], ["Si", 0.625, 0.625, 0.3101], ["Si", 0.875, 0.875, 0.3101], ["Si", 0.0, 0.0, 0.2658], ["Si", 0.25, 0.25, 0.2658], ["Si", 0.0, 0.5, 0.2658], ["Si", 0.25, 0.75, 0.2658], ["Si", 0.5, 0.0, 0.2658], ["Si", 0.75, 0.25, 0.2658], ["Si", 0.5, 0.5, 0.2658], ["Si", 0.75, 0.75, 0.2658], ["Si", 0.125, 0.375, 0.2215], ["Si", 0.375, 0.125, 0.2215], ["Si", 0.125, 0.875, 0.2215], ["Si", 0.375, 0.625, 0.2215], ["Si", 0.625, 0.375, 0.2215], ["Si", 0.875, 0.125, 0.2215], ["Si", 0.625, 0.875, 0.2215], ["Si", 0.875, 0.625, 0.2215], ["Si", 0.0, 0.25, 0.1772], ["Si", 0.25, 0.0, 0.1772], ["Si", 0.0, 0.75, 0.1772], ["Si", 0.25, 0.5, 0.1772], ["Si", 0.5, 0.25, 0.1772], ["Si", 0.75, 0.0, 0.1772], ["Si", 0.5, 0.75, 0.1772], ["Si", 0.75, 0.5, 0.1772], ["Si", 0.125, 0.125, 0.1329], ["Si", 0.375, 0.375, 0.1329], ["Si", 0.125, 0.625, 0.1329], ["Si", 0.375, 0.875, 0.1329], ["Si", 0.625, 0.125, 0.1329], ["Si", 0.875, 0.375, 0.1329], ["Si", 0.625, 0.625, 0.1329], ["Si", 0.875, 0.875, 0.1329], ["Si", 0.0016, 0.0001, 0.0874], ["Si", 0.2482, 0.2496, 0.0855], ["Si", 0.0041, 0.4969, 0.0869], ["Si", 0.2419, 0.754, 0.0909], ["Si", 0.4985, 0.008, 0.086], ["Si", 0.7485, 0.2503, 0.0876], ["Si", 0.5096, 0.495, 0.0896], ["Si", 0.7497, 0.7463, 0.0886], ["Si", 0.126, 0.3729, 0.0381], ["Si", 0.3685, 0.1285, 0.0372], ["Si", 0.1205, 0.8693, 0.0423], ["Si", 0.3766, 0.6279, 0.0544], ["Si", 0.6386, 0.3821, 0.0421], ["Si", 0.8716, 0.123, 0.0432], ["Si", 0.6264, 0.8756, 0.0453], ["Si", 0.8742, 0.6192, 0.0442], ["Si", 0.9744, 0.2573, 0.9958], ["Si", 0.2641, 0.9698, 0.9973], ["Si", 0.9741, 0.7615, 0.9985], ["Si", 0.2854, 0.4961, 0.0057], ["Si", 0.4317, 0.2587, 0.977], ["Si", 0.7704, 0.972, 0.0006], ["Si", 0.4727, 0.7686, 0.0091], ["Si", 0.7804, 0.4802, 0.9943], ["O", 0.9244, 0.936, 0.8884], ["O", 0.023, 0.8702, 0.6415], ["Y", 0.2275, 0.9504, 0.6315], ["O", 0.3929, 0.6658, 0.8143], ["O", 0.8633, 0.8732, 0.4614], ["Y", 0.7674, 0.818, 0.5344], ["Ta", 0.3278, 0.8006, 0.7386], ["O", 0.3939, 0.4035, 0.9864], ["O", 0.0961, 0.5638, 0.5824], ["O", 0.2115, 0.3963, 0.64], ["Y", 0.2861, 0.46, 0.7057], ["O", 0.6877, 0.3884, 0.564], ["O", 0.6876, 0.0704, 0.8605], ["O", 0.9861, 0.3022, 0.6678], ["Y", 0.9147, 0.5285, 0.5453], ["Y", 0.5772, 0.2251, 0.8927], ["Ta", 0.1013, 0.285, 0.6139], ["Ta", 0.5821, 0.5322, 0.5481], ["O", 0.8873, 0.3748, 0.9758], ["O", 0.2053, 0.1892, 0.4808], ["O", 0.126, 0.1287, 0.6405], ["O", 0.8735, 0.8696, 0.985], ["O", 0.8644, 0.5743, 0.7673], ["O", 0.3903, 0.1172, 0.772], ["O", 0.8351, 0.9171, 0.6992], ["O", 0.6976, 0.7212, 0.4801], ["Ta", 0.2781, 0.7652, 0.8411], ["O", 0.3753, 0.8684, 0.9885], ["Y", 0.3957, 0.8588, 0.5391], ["O", 0.9395, 0.3814, 0.5954], ["O", 0.5935, 0.045, 0.678], ["O", 0.3936, 0.5772, 0.6616], ["O", 0.4528, 0.9566, 0.4837], ["O", 0.7565, 0.2745, 0.6375], ["Ta", 0.7399, 0.4484, 0.7684], ["O", 0.4195, 0.9558, 0.6093], ["O", 0.3697, 0.3652, 0.4577], ["O", 0.7161, 0.0127, 0.9517], ["O", 0.5416, 0.5026, 0.4903], ["O", 0.4344, 0.3058, 0.8466], ["O", 0.7519, 0.3179, 0.8948], ["Ta", 0.2813, 0.2332, 0.7918], ["O", 0.8836, 0.937, 0.802], ["Y", 0.7474, 0.5937, 0.8837], ["Ta", 0.9971, 0.2968, 0.7331], ["Ta", 0.4168, 0.6207, 0.9217], ["O", 0.5933, 0.5095, 0.744], ["O", 0.3127, 0.4966, 0.8906], ["O", 0.2732, 0.641, 0.7369], ["O", 0.5761, 0.1672, 0.5957], ["O", 0.0942, 0.4495, 0.7353], ["Y", 0.5735, 0.6367, 0.6834], ["O", 0.9888, 0.152, 0.5706], ["O", 0.7906, 0.2342, 0.4952], ["O", 0.5711, 0.2411, 0.9616], ["Y", 0.9194, 0.053, 0.6571], ["O", 0.0195, 0.6955, 0.9544], ["O", 0.6808, 0.2752, 0.7704], ["O", 0.4972, 0.3057, 0.6734], ["O", 0.3774, 0.3585, 0.7603], ["Ta", 0.5942, 0.9759, 0.6151], ["O", 0.1385, 0.8914, 0.8546], ["O", 0.2185, 0.9964, 0.5549], ["O", 0.5378, 0.5578, 0.8864], ["O", 0.5135, 0.6804, 0.9675], ["Ta", 0.7557, 0.9465, 0.8964], ["O", 0.2954, 0.8765, 0.7927], ["Ta", 0.2693, 0.3259, 0.8819], ["Y", 0.5397, 0.1833, 0.7315], ["O", 0.9482, 0.4666, 0.4833], ["O", 0.1187, 0.6182, 0.4562], ["O", 0.9424, 0.7412, 0.5625], ["O", 0.2664, 0.5871, 0.9622], ["O", 0.6203, 0.1142, 0.4562], ["O", 0.7279, 0.6244, 0.5566], ["O", 0.9824, 0.1877, 0.947], ["Y", 0.9098, 0.7262, 0.7194], ["O", 0.4936, 0.8117, 0.7223], ["O", 0.278, 0.7589, 0.4954], ["O", 0.6826, 0.4826, 0.8248], ["O", 0.7746, 0.0235, 0.6047], ["O", 0.747, 0.5507, 0.9507], ["O", 0.0189, 0.0274, 0.4917], ["Y", 0.476, 0.4852, 0.8137], ["O", 0.9149, 0.3388, 0.7861], ["O", 0.3593, 0.7681, 0.8962], ["O", 0.9514, 0.1893, 0.8596], ["O", 0.1505, 0.6497, 0.8487], ["Ta", 0.5813, 0.3231, 0.6216], ["O", 0.6022, 0.8964, 0.559], ["Y", 0.7899, 0.2055, 0.5638], ["O", 0.1897, 0.2686, 0.5618], ["Ta", 0.1256, 0.1183, 0.5303], ["O", 0.1471, 0.2137, 0.7536], ["O", 0.9357, 0.6079, 0.6521], ["O", 0.4617, 0.6547, 0.5617], ["Ta", 0.6649, 0.9046, 0.7126], ["O", 0.6275, 0.8293, 0.649], ["O", 0.9092, 0.1441, 0.7282], ["Ta", 0.0413, 0.7127, 0.6108], ["Y", 0.0368, 0.5249, 0.8029], ["O", 0.2039, 0.0119, 0.9519], ["O", 0.683, 0.4958, 0.6449], ["O", 0.2056, 0.3879, 0.824], ["Ta", 0.8455, 0.4282, 0.6505], ["O", 0.9469, 0.4701, 0.8755], ["O", 0.9039, 0.695, 0.8515], ["O", 0.4718, 0.4285, 0.5874], ["O", 0.2155, 0.7533, 0.6074], ["Ta", 0.9867, 0.8258, 0.828], ["Y", 0.104, 0.5659, 0.9141], ["Y", 0.8127, 0.1255, 0.7949], ["O", 0.2282, 0.1674, 0.851], ["Ta", 0.92, 0.3084, 0.9003], ["O", 0.6899, 0.7957, 0.8883], ["Y", 0.3057, 0.5602, 0.5989], ["Y", 0.0952, 0.0554, 0.8974], ["O", 0.2448, 0.8895, 0.6982], ["O", 0.6582, 0.0187, 0.7588], ["O", 0.3635, 0.2398, 0.9276], ["O", 0.1201, 0.3524, 0.9126], ["O", 0.7145, 0.7344, 0.7244], ["O", 0.0392, 0.7457, 0.776], ["O", 0.8341, 0.4072, 0.7107]]}, "structure_after_r2scan": {"lattice_angstrom": [[10.88, 0.0, 0.0], [0.0, 10.88, 0.0], [0.0, 0.0, 30.697]], "sites_fractional": [["Si", 0.9736, 0.9775, 0.4443], ["Si", 0.2708, 0.27, 0.4391], ["Si", 0.0173, 0.5198, 0.4402], ["Si", 0.2281, 0.7222, 0.4493], ["Si", 0.5136, 0.019, 0.4405], ["Si", 0.731, 0.2147, 0.4451], ["Si", 0.4783, 0.4686, 0.4425], ["Si", 0.7646, 0.7739, 0.4375], ["Si", 0.1249, 0.3767, 0.3979], ["Si", 0.376, 0.127, 0.3966], ["Si", 0.1266, 0.871, 0.4039], ["Si", 0.3736, 0.6232, 0.4026], ["Si", 0.6297, 0.3681, 0.4017], ["Si", 0.8739, 0.1204, 0.3988], ["Si", 0.6215, 0.8793, 0.3961], ["Si", 0.8766, 0.6285, 0.3973], ["Si", 0.9993, 0.2486, 0.355], ["Si", 0.2469, 0.9978, 0.3559], ["Si", 0.0035, 0.7534, 0.3544], ["Si", 0.2518, 0.5018, 0.3544], ["Si", 0.503, 0.2516, 0.3538], ["Si", 0.7501, 0.0002, 0.3527], ["Si", 0.497, 0.7466, 0.3553], ["Si", 0.7487, 0.4989, 0.3556], ["Si", 0.125, 0.125, 0.3101], ["Si", 0.375, 0.375, 0.3101], ["Si", 0.125, 0.625, 0.3101], ["Si", 0.375, 0.875, 0.3101], ["Si", 0.625, 0.125, 0.3101], ["Si", 0.875, 0.375, 0.3101], ["Si", 0.625, 0.625, 0.3101], ["Si", 0.875, 0.875, 0.3101], ["Si", 0.0, 0.0, 0.2658], ["Si", 0.25, 0.25, 0.2658], ["Si", 0.0, 0.5, 0.2658], ["Si", 0.25, 0.75, 0.2658], ["Si", 0.5, 0.0, 0.2658], ["Si", 0.75, 0.25, 0.2658], ["Si", 0.5, 0.5, 0.2658], ["Si", 0.75, 0.75, 0.2658], ["Si", 0.125, 0.375, 0.2215], ["Si", 0.375, 0.125, 0.2215], ["Si", 0.125, 0.875, 0.2215], ["Si", 0.375, 0.625, 0.2215], ["Si", 0.625, 0.375, 0.2215], ["Si", 0.875, 0.125, 0.2215], ["Si", 0.625, 0.875, 0.2215], ["Si", 0.875, 0.625, 0.2215], ["Si", 0.0, 0.25, 0.1772], ["Si", 0.25, 0.0, 0.1772], ["Si", 0.0, 0.75, 0.1772], ["Si", 0.25, 0.5, 0.1772], ["Si", 0.5, 0.25, 0.1772], ["Si", 0.75, 0.0, 0.1772], ["Si", 0.5, 0.75, 0.1772], ["Si", 0.75, 0.5, 0.1772], ["Si", 0.125, 0.125, 0.1329], ["Si", 0.375, 0.375, 0.1329], ["Si", 0.125, 0.625, 0.1329], ["Si", 0.375, 0.875, 0.1329], ["Si", 0.625, 0.125, 0.1329], ["Si", 0.875, 0.375, 0.1329], ["Si", 0.625, 0.625, 0.1329], ["Si", 0.875, 0.875, 0.1329], ["Si", 0.0005, 0.0018, 0.0878], ["Si", 0.2482, 0.2487, 0.0861], ["Si", 0.0039, 0.4969, 0.0872], ["Si", 0.2423, 0.7547, 0.0906], ["Si", 0.4973, 0.0049, 0.0872], ["Si", 0.7474, 0.2519, 0.0885], ["Si", 0.5076, 0.4988, 0.0902], ["Si", 0.7485, 0.7469, 0.0887], ["Si", 0.1248, 0.3723, 0.0379], ["Si", 0.3727, 0.1273, 0.0397], ["Si", 0.1234, 0.8757, 0.0428], ["Si", 0.3749, 0.6282, 0.053], ["Si", 0.6315, 0.3808, 0.0426], ["Si", 0.8687, 0.1249, 0.0439], ["Si", 0.6223, 0.8732, 0.0447], ["Si", 0.8766, 0.6227, 0.045], ["Si", 0.9679, 0.2616, 0.9963], ["Si", 0.2629, 0.9787, 0.9966], ["Si", 0.9776, 0.766, 0.0012], ["Si", 0.2869, 0.4907, 0.005], ["Si", 0.4866, 0.2776, 0.0004], ["Si", 0.7693, 0.9721, 0.0019], ["Si", 0.4666, 0.7706, 0.0069], ["Si", 0.7765, 0.4881, 0.9966], ["O", 0.9153, 0.9457, 0.8898], ["O", 0.0277, 0.8888, 0.6404], ["Y", 0.2261, 0.9722, 0.6295], ["O", 0.348, 0.6661, 0.8019], ["O", 0.8641, 0.8779, 0.4615], ["Y", 0.7718, 0.8302, 0.5349], ["Ta", 0.3209, 0.8363, 0.7341], ["O", 0.3907, 0.3932, 0.9871], ["O", 0.1038, 0.5835, 0.5806], ["O", 0.2062, 0.4143, 0.64], ["Y", 0.2546, 0.5022, 0.7058], ["O", 0.6876, 0.3963, 0.5607], ["O", 0.6711, 0.0817, 0.8616], ["O", 0.9827, 0.3258, 0.6675], ["Y", 0.9272, 0.5481, 0.5429], ["Y", 0.5494, 0.2363, 0.8909], ["Ta", 0.0985, 0.302, 0.6128], ["Ta", 0.5885, 0.5451, 0.5463], ["O", 0.8811, 0.3808, 0.9769], ["O", 0.2066, 0.2005, 0.4806], ["O", 0.1148, 0.1459, 0.6402], ["O", 0.8749, 0.872, 0.9881], ["O", 0.8486, 0.5879, 0.7696], ["O", 0.381, 0.1454, 0.7652], ["O", 0.8389, 0.9233, 0.7001], ["O", 0.7028, 0.7252, 0.4821], ["Ta", 0.2565, 0.7744, 0.8364], ["O", 0.3698, 0.8724, 0.9871], ["Y", 0.3946, 0.868, 0.5379], ["O", 0.9445, 0.4045, 0.5944], ["O", 0.6099, 0.0556, 0.6751], ["O", 0.3886, 0.5912, 0.6616], ["O", 0.4491, 0.9634, 0.4827], ["O", 0.7618, 0.2888, 0.6339], ["Ta", 0.7291, 0.4592, 0.7683], ["O", 0.4212, 0.9722, 0.6079], ["O", 0.3714, 0.3703, 0.4581], ["O", 0.7154, 0.013, 0.9535], ["O", 0.5422, 0.5124, 0.4893], ["O", 0.4111, 0.3229, 0.8361], ["O", 0.7347, 0.3277, 0.8966], ["Ta", 0.2727, 0.2593, 0.7875], ["O", 0.8668, 0.9495, 0.8047], ["Y", 0.7337, 0.5992, 0.8854], ["Ta", 0.9848, 0.3165, 0.7322], ["Ta", 0.4027, 0.6278, 0.9181], ["O", 0.5851, 0.5231, 0.7427], ["O", 0.2959, 0.5085, 0.8872], ["O", 0.2267, 0.7027, 0.7187], ["O", 0.5811, 0.1752, 0.5927], ["O", 0.0664, 0.4821, 0.7357], ["Y", 0.5693, 0.646, 0.6813], ["O", 0.9873, 0.173, 0.568], ["O", 0.7922, 0.2381, 0.492], ["O", 0.5587, 0.2287, 0.9584], ["Y", 0.9138, 0.0626, 0.6565], ["O", 0.0221, 0.7022, 0.9566], ["O", 0.6694, 0.2849, 0.7696], ["O", 0.5085, 0.3095, 0.6703], ["O", 0.3518, 0.3972, 0.7559], ["Ta", 0.5946, 0.9871, 0.6126], ["O", 0.1262, 0.9038, 0.8532], ["O", 0.216, 0.0099, 0.5544], ["O", 0.5243, 0.5615, 0.8843], ["O", 0.5024, 0.6869, 0.9636], ["Ta", 0.7443, 0.9577, 0.8964], ["O", 0.2868, 0.894, 0.791], ["Ta", 0.2523, 0.3346, 0.878], ["Y", 0.5413, 0.1879, 0.7276], ["O", 0.953, 0.4653, 0.4837], ["O", 0.1173, 0.6213, 0.4585], ["O", 0.9487, 0.7599, 0.5625], ["O", 0.2647, 0.5814, 0.9616], ["O", 0.6207, 0.116, 0.4559], ["O", 0.7362, 0.6341, 0.5579], ["O", 0.9709, 0.1928, 0.9474], ["Y", 0.9118, 0.7266, 0.7211], ["O", 0.4906, 0.8203, 0.7217], ["O", 0.2777, 0.7609, 0.4964], ["O", 0.6697, 0.4926, 0.8241], ["O", 0.7786, 0.0291, 0.6013], ["O", 0.7375, 0.5566, 0.9528], ["O", 0.0182, 0.0357, 0.4913], ["Y", 0.4618, 0.5013, 0.8086], ["O", 0.8996, 0.3525, 0.7858], ["O", 0.3513, 0.772, 0.8884], ["O", 0.932, 0.1981, 0.8602], ["O", 0.1286, 0.6643, 0.8518], ["Ta", 0.5859, 0.3329, 0.6184], ["O", 0.6022, 0.9061, 0.5574], ["Y", 0.7879, 0.213, 0.5594], ["O", 0.1938, 0.2782, 0.5629], ["Ta", 0.1238, 0.1314, 0.529], ["O", 0.1381, 0.2424, 0.7473], ["O", 0.9407, 0.6224, 0.6511], ["O", 0.4682, 0.6678, 0.5614], ["Ta", 0.6668, 0.9105, 0.7106], ["O", 0.625, 0.8397, 0.6477], ["O", 0.898, 0.1632, 0.7272], ["Ta", 0.0466, 0.7294, 0.6109], ["Y", 0.0188, 0.5347, 0.8067], ["O", 0.197, 0.0187, 0.9517], ["O", 0.6807, 0.5075, 0.6417], ["O", 0.1805, 0.4057, 0.8199], ["Ta", 0.8447, 0.445, 0.6484], ["O", 0.9284, 0.4798, 0.8781], ["O", 0.8847, 0.7043, 0.8523], ["O", 0.4767, 0.4438, 0.5863], ["O", 0.2204, 0.7701, 0.6091], ["Ta", 0.9686, 0.8376, 0.8311], ["Y", 0.093, 0.5684, 0.9156], ["Y", 0.8015, 0.1392, 0.7957], ["O", 0.2059, 0.1829, 0.8427], ["Ta", 0.902, 0.3161, 0.9018], ["O", 0.6786, 0.8063, 0.8895], ["Y", 0.3108, 0.5743, 0.5977], ["Y", 0.0898, 0.0692, 0.897], ["O", 0.2715, 0.9573, 0.6976], ["O", 0.6528, 0.0247, 0.7569], ["O", 0.3505, 0.24, 0.9123], ["O", 0.1047, 0.3564, 0.9112], ["O", 0.7143, 0.7401, 0.7211], ["O", 0.0279, 0.7592, 0.7796], ["O", 0.8231, 0.4265, 0.7089]]}, "definitions": "The barrier for holes is the channel's valence edge less the insulator's, and that for electrons is the insulator's conduction edge less the channel's. By our own rule, the glass's valence edge passes over one filled level for every 20 anions, which in oxides usually puts it 0.2 to 0.7 eV under the highest, and with nitrogen can put it further. Its conduction edge passes over up to as many empty levels that are spread over fewer than ten atoms.", "run_times": ["r²SCAN and HSE06 on the channel's crystal in our DFT code (8 atoms): 26 s on 16 vCPUs (Intel Xeon).", "melt, quench and vibrations of the glass with PET-MAD, 6 runs (96 atoms): 1,339 to 1,531 s each on 4 vCPUs (AMD EPYC).", "r²SCAN relaxation of the glass in our DFT code, 6 runs (96 atoms): 94 to 526 s each on 16 vCPUs (AMD EPYC, Intel Xeon).", "levels of the glass in our DFT code, once with HSE06 and twice with dielectric-dependent PBE0, 6 runs (96 atoms): 187 to 313 s each on 16 vCPUs (AMD EPYC, Intel Xeon).", "melt and quench of the insulator on the channel with PET-MAD, 10 runs (212 atoms): 615 to 3,014 s each on 16 vCPUs (AMD EPYC, Intel Xeon).", "r²SCAN relaxation of the stack in our DFT code, 10 runs (212 atoms): 126 to 382 s each on 16 vCPUs (AMD EPYC, Intel Xeon)."]}